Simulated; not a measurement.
{"material": "amorphous SiO₂/largely crystalline HfO₂ with an oxide layer of 75% Lu and 25% Nb", "family": "dipole layers between amorphous silica and largely crystalline hafnia", "design": {"dopant": "Lu", "codopant": "Nb", "share": 25}, "added_cations_1e14_per_cm2": {"Lu": 5.44, "Nb": 1.81}, "method": "Learned potentials made this structure. NEP89 quenched the two films, and PET-MAD relaxed them, and then, with every mass set to 25 u, melted the middle of the stack at 5000 K, held it at 3200 K for 4.5 ps, cooled it to 1400 K in 9 ps and then to 100 K, and relaxed it. r²SCAN at 500 eV (PAW, Γ point, dipole correction) then relaxed it for up to 12 steps, towards 0.12 eV/Å. Atoms tagged 0 stayed where the potentials put them, and those tagged 2 moved as one body. The undoped stacks' and crystalline oxides' values were calculated beforehand in the DFT code, with the same PAW files. A threshold shift is the vacuum step of a blank, which is the same stack with a layer of HfO₂, less this stack's.", "check_against_measurements": "This method missed its check: for six elements, differences between mean shifts were 0.32 V off, where 0.25 was allowed and predicting no change gives 0.44. That supports a large change's direction, and not its size. The other quantities are unchecked. No measured shift was compared for Lu. No measured shift was compared for Nb.", "limits": "There is no silicon channel, gate metal or fixed charge, and the layer was put at the interface by hand. The potentials have no explicit long-range electrostatics. PET-MAD's energies favour large dipoles more than r²SCAN's do, so it probably exaggerates differences between layers. The slab's free faces can set its gap. The melt's height is fixed by an assumed volume for each oxide, which the added thickness mostly repeats.", "note": "This is one small glass. Its step scatters from glass to glass by 0.6 to 1.2 V, depending on the layer, so only the mean of many is a prediction. A state's shares are as the DFT code divides it among the atoms, and another division would give other shares.", "zero_of_the_shifts": "The blank only adds HfO₂ to HfO₂, which should shift nothing, yet its vacuum step lies 0.26 ± 0.05 V from that of the stack with no layer, for an unknown cause. So the zero of these shifts is unsure by about that much, and those from the blank were mostly more negative than the measured ones. This layer's mean shift is negative from the blank and positive from the stack with no layer, so the calculation doesn't show which way it moves a threshold.", "threshold_shift_of_all_cells_V": {"mean": -0.088, "standard_error": 0.078, "cells": 126, "mean_from_the_stack_with_no_layer": 0.186}, "r2SCAN": {"vacuum_step_hafnia_less_silica_eV": -1.592, "slab_gap_eV": 3.043, "highest_filled_state_shares": {"Si": 0.01, "O": 0.88, "Hf": 0.02, "Nb": 0.0, "Lu": 0.1}, "lowest_empty_state_shares": {"Si": 0.01, "O": 0.31, "Hf": 0.04, "Nb": 0.63, "Lu": 0.01}, "threshold_shift_V": -0.81, "largest_force_left_eV_per_angstrom": 0.111, "dopants": {"Lu": {"effective_coordination_number": 5.2, "oxygen_bond_angstrom": 2.21, "share_of_its_oxygens_on_Si": 0.44, "share_of_its_oxygens_on_Hf": 0.52}, "Nb": {"effective_coordination_number": 4.12, "oxygen_bond_angstrom": 1.906, "share_of_its_oxygens_on_Si": 0.2, "share_of_its_oxygens_on_Hf": 0.6}}, "Si_O_Si_bridges": 41, "oxygens_on_one_Si": 13, "O_O_bonds": 0}, "structure_from_the_learned_potentials": {"cell_angstrom": [10.5, 10.5, 29.0], "elements": "Si O O O O O Si Si Si O O Si O O O O Si O Si O O Si Si O O O Si O O Si O O Si Si O Si O Si O O Si Si Si O O O O O Si O O O O O O O O O Si O O O Si O Si O Si O O O Si O Hf Hf Hf O O O O O O O O O O O O Hf Hf Hf O O Hf Hf Hf O Hf Hf O Hf Hf O O O O O Hf O O O Hf Hf O Hf O O O Hf O Hf O O O O O O O O Hf O O O O O O Hf Hf Hf O Hf O O O O Nb Lu Lu O O Lu Lu Lu O O O Lu O Nb O O O O O O O O", "tags": "1110001011101001010110000001010001111000110010010101001010110110100101012222112221122111111211222121212111221111211122122111122222122121222111221111111111111111111111", "positions_angstrom": [[8.757, 5.78, 11.418], [9.026, 5.325, 9.866], [4.619, 9.864, 9.94], [1.648, 9.165, 5.58], [3.771, 7.743, 5.203], [7.476, 1.032, 5.844], [0.987, 1.292, 13.898], [8.667, 5.42, 8.257], [5.643, 9.107, 13.173], [7.847, 7.149, 11.296], [5.683, 3.656, 11.056], [5.131, 8.196, 5.99], [5.775, 9.849, 14.598], [7.151, 5.95, 8.137], [3.136, 3.356, 7.146], [7.11, 9.38, 12.477], [9.757, 3.975, 6.234], [7.928, 4.582, 12.207], [4.71, 3.02, 7.118], [3.86, 1.628, 10.843], [1.928, 4.223, 9.392], [0.182, 9.459, 6.196], [2.316, 7.725, 5.899], [6.136, 0.165, 7.866], [9.752, 8.157, 5.859], [8.655, 4.036, 7.423], [6.038, 0.501, 6.306], [2.018, 10.106, 11.211], [9.465, 2.635, 5.429], [1.718, 4.016, 10.992], [4.958, 1.707, 6.18], [1.26, 6.576, 5.48], [10.224, 6.617, 6.044], [3.629, 0.007, 11.081], [0.035, 0.665, 12.737], [5.235, 2.355, 10.216], [5.892, 1.106, 16.194], [5.891, 5.716, 7.148], [1.317, 1.88, 8.447], [0.708, 3.971, 6.951], [6.137, 10.328, 9.44], [6.486, 3.78, 12.482], [0.189, 0.71, 8.606], [9.818, 6.382, 7.616], [9.658, 9.096, 11.468], [0.458, 9.828, 7.772], [9.933, 0.17, 5.481], [6.387, 1.212, 10.26], [9.016, 1.282, 6.197], [2.404, 1.978, 13.432], [6.062, 6.858, 5.974], [10.355, 0.563, 10.131], [9.345, 1.273, 7.818], [4.539, 5.926, 8.039], [3.601, 7.36, 9.912], [2.402, 7.455, 7.509], [0.437, 3.456, 11.604], [9.585, 5.311, 5.306], [0.338, 10.277, 11.43], [2.959, 4.618, 11.757], [4.741, 8.423, 7.56], [4.345, 9.953, 12.499], [0.673, 6.664, 13.498], [5.104, 2.772, 8.662], [8.056, 8.752, 11.26], [5.697, 9.625, 5.483], [1.774, 3.389, 8.017], [0.805, 5.233, 14.287], [5.662, 4.224, 6.548], [2.678, 7.259, 16.185], [3.788, 7.325, 8.316], [7.344, 9.323, 9.896], [4.339, 4.623, 23.358], [7.839, 9.876, 23.376], [6.089, 1.959, 22.261], [7.839, 0.844, 21.983], [2.393, 10.047, 19.723], [5.81, 4.999, 16.325], [6.09, 8.581, 23.745], [4.34, 3.37, 21.773], [7.843, 8.625, 21.79], [3.438, 9.822, 16.279], [2.505, 7.49, 20.03], [6.087, 5.77, 23.79], [6.086, 0.525, 23.797], [9.418, 4.518, 19.604], [6.085, 2.317, 20.236], [6.375, 2.949, 16.974], [4.063, 8.841, 19.728], [1.466, 8.811, 15.954], [6.049, 7.561, 20.064], [4.339, 0.843, 21.976], [9.852, 5.98, 18.301], [0.726, 3.318, 19.609], [4.338, 9.877, 23.373], [0.838, 0.844, 21.976], [0.839, 4.625, 23.363], [7.912, 3.163, 19.724], [4.341, 8.623, 21.789], [5.46, 9.544, 16.86], [7.837, 4.623, 23.361], [0.684, 2.106, 18.025], [2.589, 0.527, 23.794], [1.554, 10.458, 14.674], [7.057, 9.357, 18.05], [5.578, 4.852, 13.393], [2.59, 7.213, 22.27], [9.585, 3.331, 23.736], [9.612, 2.051, 20.168], [4.19, 5.401, 18.86], [5.931, 6.348, 18.042], [0.821, 8.816, 19.497], [9.592, 8.584, 23.746], [7.924, 8.446, 19.56], [2.717, 4.79, 16.687], [9.006, 0.372, 15.993], [7.84, 6.099, 21.978], [9.588, 1.962, 22.265], [4.648, 10.346, 18.553], [9.59, 7.214, 22.271], [2.591, 5.772, 23.791], [2.66, 2.568, 19.959], [9.474, 9.842, 19.271], [0.821, 7.463, 17.861], [6.534, 4.366, 18.723], [2.59, 3.332, 23.728], [0.834, 3.371, 21.779], [9.59, 0.526, 23.797], [2.589, 1.96, 22.259], [7.838, 3.371, 21.776], [0.891, 9.996, 17.542], [9.589, 5.772, 23.791], [0.84, 6.096, 21.977], [0.312, 7.815, 14.607], [0.839, 8.622, 21.789], [9.641, 0.76, 17.763], [0.839, 9.878, 23.372], [6.09, 7.214, 22.269], [6.088, 3.329, 23.73], [4.518, 3.526, 19.628], [1.268, 5.125, 18.843], [7.924, 6.8, 18.293], [4.34, 6.096, 21.972], [2.589, 8.584, 23.743], [2.642, 6.206, 17.77], [2.144, 3.668, 14.926], [3.717, 0.707, 14.681], [2.98, 2.057, 16.012], [9.996, 6.247, 12.362], [3.704, 6.556, 11.806], [2.824, 1.043, 17.922], [9.35, 4.29, 14.806], [4.374, 7.751, 18.032], [4.565, 2.586, 17.956], [9.674, 4.964, 16.702], [7.47, 1.042, 14.684], [5.277, 7.521, 13.285], [6.151, 6.153, 14.79], [7.937, 2.087, 18.026], [7.677, 3.041, 15.453], [2.006, 7.139, 12.732], [5.998, 7.543, 16.149], [6.658, 2.327, 13.12], [7.882, 6.027, 14.581], [0.25, 2.502, 14.719], [9.709, 7.411, 20.097]]}, "structure_after_r2SCAN": {"cell_angstrom": [10.5, 10.5, 29.0], "elements": "Si O O O O O Si Si Si O O Si O O O O Si O Si O O Si Si O O O Si O O Si O O Si Si O Si O Si O O Si Si Si O O O O O Si O O O O O O O O O Si O O O Si O Si O Si O O O Si O Hf Hf Hf O O O O O O O O O O O O Hf Hf Hf O O Hf Hf Hf O Hf Hf O Hf Hf O O O O O Hf O O O Hf Hf O Hf O O O Hf O Hf O O O O O O O O Hf O O O O O O Hf Hf Hf O Hf O O O O Nb Lu Lu O O Lu Lu Lu O O O Lu O Nb O O O O O O O O", "tags": "1110001011101001010110000001010001111000110010010101001010110110100101012222112221122111111211222121212111221111211122122111122222122121222111221111111111111111111111", "positions_angstrom": [[8.701, 5.786, 11.378], [9.027, 5.32, 9.851], [4.602, 9.873, 9.881], [1.648, 9.165, 5.58], [3.771, 7.743, 5.203], [7.476, 1.032, 5.844], [1.031, 1.481, 13.645], [8.667, 5.42, 8.257], [5.658, 9.27, 13.009], [7.81, 7.162, 11.227], [5.575, 3.75, 10.954], [5.131, 8.196, 5.99], [5.85, 10.057, 14.393], [7.151, 5.95, 8.137], [3.136, 3.356, 7.146], [7.129, 9.47, 12.323], [9.757, 3.975, 6.234], [7.833, 4.578, 12.131], [4.71, 3.02, 7.118], [3.803, 1.656, 10.718], [1.974, 4.189, 9.428], [0.182, 9.459, 6.196], [2.316, 7.725, 5.899], [6.136, 0.165, 7.866], [9.752, 8.157, 5.859], [8.655, 4.036, 7.423], [6.038, 0.501, 6.306], [1.983, 10.122, 11.113], [9.465, 2.635, 5.429], [1.65, 4.002, 11.011], [4.958, 1.707, 6.18], [1.26, 6.576, 5.48], [10.224, 6.617, 6.044], [3.579, 0.045, 10.974], [-0.014, 0.716, 12.646], [5.207, 2.37, 10.198], [6.055, 1.357, 15.934], [5.891, 5.716, 7.148], [1.317, 1.88, 8.447], [0.708, 3.971, 6.951], [6.128, 10.344, 9.427], [6.317, 3.9, 12.408], [0.189, 0.71, 8.606], [9.818, 6.382, 7.616], [9.667, 9.064, 11.402], [0.458, 9.828, 7.772], [9.933, 0.17, 5.481], [6.358, 1.219, 10.285], [9.016, 1.282, 6.197], [2.425, 2.075, 13.017], [6.062, 6.858, 5.974], [10.292, 0.576, 10.11], [9.345, 1.273, 7.818], [4.539, 5.926, 8.039], [3.627, 7.368, 9.906], [2.402, 7.455, 7.509], [0.302, 3.511, 11.532], [9.585, 5.311, 5.306], [0.314, 10.273, 11.382], [2.793, 4.628, 11.927], [4.741, 8.423, 7.56], [4.334, 10.084, 12.393], [0.681, 6.869, 13.339], [5.104, 2.772, 8.662], [8.066, 8.758, 11.158], [5.697, 9.625, 5.483], [1.774, 3.389, 8.017], [0.896, 5.519, 14.221], [5.662, 4.224, 6.548], [2.861, 7.619, 15.786], [3.788, 7.325, 8.316], [7.355, 9.329, 9.799], [4.489, 4.995, 22.996], [7.989, 10.247, 23.014], [6.239, 2.33, 21.899], [7.989, 1.215, 21.622], [2.524, 10.385, 19.346], [5.945, 5.243, 16.062], [6.241, 8.953, 23.384], [4.49, 3.742, 21.411], [7.993, 8.996, 21.429], [3.554, 10.2, 16.042], [2.628, 7.838, 19.705], [6.237, 6.142, 23.429], [6.236, 0.896, 23.435], [9.603, 4.877, 19.278], [6.25, 2.655, 19.878], [6.517, 3.209, 16.634], [4.18, 9.178, 19.388], [1.554, 9.096, 15.679], [6.191, 7.875, 19.716], [4.489, 1.214, 21.614], [9.982, 6.302, 17.927], [0.886, 3.647, 19.237], [4.489, 10.249, 23.011], [0.989, 1.216, 21.615], [0.989, 4.996, 23.002], [8.072, 3.539, 19.37], [4.491, 8.994, 21.428], [5.571, 9.817, 16.595], [7.988, 4.994, 23.0], [0.847, 2.419, 17.678], [2.739, 0.899, 23.432], [1.671, 10.717, 14.455], [7.212, 9.68, 17.725], [5.444, 5.084, 13.192], [2.741, 7.585, 21.908], [9.736, 3.703, 23.375], [9.763, 2.401, 19.8], [4.3, 5.718, 18.479], [6.087, 6.677, 17.768], [0.964, 9.139, 19.138], [9.742, 8.955, 23.385], [8.079, 8.781, 19.221], [2.958, 5.124, 16.16], [9.133, 0.646, 15.718], [7.99, 6.47, 21.616], [9.738, 2.333, 21.903], [4.818, 10.691, 18.275], [9.741, 7.586, 21.91], [2.741, 6.143, 23.429], [2.812, 2.919, 19.614], [9.608, 10.181, 18.976], [0.972, 7.765, 17.463], [6.655, 4.717, 18.435], [2.74, 3.703, 23.367], [0.984, 3.743, 21.418], [9.74, 0.898, 23.436], [2.739, 2.332, 21.898], [7.989, 3.743, 21.414], [0.983, 10.298, 17.24], [9.739, 6.143, 23.43], [0.991, 6.468, 21.615], [0.35, 8.111, 14.341], [0.99, 8.993, 21.428], [9.784, 1.085, 17.47], [0.989, 10.25, 23.01], [6.24, 7.585, 21.908], [6.238, 3.701, 23.368], [4.681, 3.861, 19.274], [1.422, 5.396, 18.337], [8.074, 7.132, 17.981], [4.49, 6.468, 21.611], [2.739, 8.955, 23.382], [2.802, 6.462, 17.308], [2.333, 3.937, 14.35], [3.872, 0.992, 14.359], [3.159, 2.44, 15.592], [9.936, 6.232, 12.346], [3.752, 6.552, 11.778], [2.982, 1.394, 17.545], [9.434, 4.518, 14.494], [4.528, 8.093, 17.696], [4.704, 2.91, 17.614], [9.592, 5.231, 16.412], [7.574, 1.221, 14.407], [5.264, 7.703, 13.128], [6.219, 6.4, 14.57], [8.099, 2.45, 17.682], [7.771, 3.252, 15.05], [1.974, 7.251, 12.468], [6.165, 7.8, 15.879], [6.246, 2.436, 13.062], [7.925, 6.253, 14.252], [0.384, 2.764, 14.414], [9.874, 7.746, 19.738]]}, "run_times": ["melt and quench of 2 cells with the learned potential PET-MAD, 64 runs (166 atoms): 3,004 to 6,030 s each on 4 vCPUs (AMD EPYC).", "r²SCAN relaxation, 127 runs (166 atoms): 113 to 1,209 s each on 16 vCPUs (AMD EPYC, Intel Xeon).", "HSE06 single point, 4 runs (166 atoms): 428 to 587 s each on 16 vCPUs (AMD EPYC)."]}